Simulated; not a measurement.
{"formula": "ThTl", "space_group": "Pbcm", "property": "relaxed structure and formation energy", "method": {"name": "r²SCAN", "program": "our DFT code", "known_error": "On alloys and other crystals with few anions or none in our tests, it missed measured formation enthalpies by 0.05 eV per atom and volumes by 1.5% on average. Its competing phases and elements may have used any of our builds. Put on one zero, their energies agreed within 0.13 meV per atom in nine of ten, but about one magnetic run in fifty ended in another state."}, "notes": ["A learned potential took the relaxation's first steps, and DFT finished it. No distortion of lower symmetry was looked for, except any that an order of spins or orbitals brings, so the crystal may be unstable against one.", "The values with spin–orbit coupling rest on a further run, with no atom moved. All the others leave it out. In our tests on ThN and ThTe, the coupling raised the formation energy by 0.01 eV per atom in our DFT code, but by 0.06 and 0.03 in VASP.", "The hull is built from a list of measured and predicted phases of these elements, in the same method. Most of those were relaxed by a learned potential and then loosely by DFT, which in a few left the potential's cell as it was.", "In our tests the cohesive energies of Th to Cm missed by up to 1 eV per atom.", "Without spin–orbit coupling, which lowers free atoms of Tl, Pb, Bi and Po, the cohesive energy is too high.", "The states at the Fermi level are averaged over about 0.1 eV.", "A label such as Th1 counts that element's sites, in the structure's order.", "The formation energy is relative to fcc Th and hcp Tl.", "Thorium has no stable isotope, so this crystal is radioactive."], "values": {"formation_energy_eV_per_atom": -0.256, "energy_above_hull_meV_per_atom": 0, "cohesive_energy_eV_per_atom": 4.27, "band_gap_eV": 0.0, "states_at_fermi_level_per_eV_per_atom": 0.83, "unenhanced_sommerfeld_coefficient_mJ_per_K2_per_mol_of_atoms": 1.95, "density_g_per_cm3": 12.12, "volume_Å3_per_atom": 29.89, "magnetic_order": "none", "formation_energy_with_spin_orbit_eV_per_atom": -0.319, "band_gap_with_spin_orbit_eV": 0.0, "states_at_fermi_level_with_spin_orbit_per_eV_per_atom": 0.79, "dimensions_of_bonding": 3, "is_polar": false, "nearest_neighbours_Å": {"Th–Tl": 3.15, "Tl–Tl": 3.18, "Th–Th": 3.29}, "neighbours": {"Th1": "4 Th (2 at 3.29 and 2 at 3.83 Å) and 6 Tl (2 at 3.34, 2 at 3.40 and 2 at 3.45 Å)", "Th2": "7 Tl at 3.15 to 3.59 Å and 2 Th at 3.83 Å", "Th3": "9 Tl at 3.28 to 3.45 Å", "Tl1": "4 Tl (2 at 3.18 and 2 at 3.29 Å) and 6 Th (2 at 3.29, 2 at 3.31 and 2 at 3.41 Å)", "Tl2": "9 Th at 3.29 to 3.59 Å", "Tl3": "7 Th at 3.15 to 3.45 Å and 2 Tl at 3.18 Å"}, "lowest_mixture_of_other_formulas": [{"formula": "Th5Tl4", "space_group": "P6_3/mcm", "share_of_atoms": 0.692, "formation_energy_eV_per_atom": -0.213, "structure_is_by_analogy": true}, {"formula": "Th3Tl5", "space_group": "Cmcm", "share_of_atoms": 0.308, "formation_energy_eV_per_atom": -0.253, "structure_is_from": "the Materials Project"}], "energy_above_that_mixture_meV_per_atom": -30}, "measured": ["Measured at an unlisted temperature: a = 10.770 Å, b = 9.932 Å and c = 6.554 Å (Palenzona et al., Journal of the Less-Common Metals 114, 311, 1985; COD 1527909). The relaxed volume is 2.3% larger. In the measured cell, the relaxed fractional coordinates put every atom within 0.12 Å of its measured place.", "Measured: volume 29.21 Å³/atom (diffraction)."], "structure": {"cell": {"a": 10.896, "b": 10.002, "c": 6.582}, "sites": [["Th", "4c", 0.1093, 0.25, 0], ["Th", "4d", 0.1879, 0.6288, 0.25], ["Th", "4d", 0.3868, 0.0345, 0.25], ["Tl", "4c", 0.5759, 0.25, 0], ["Tl", "4d", 0.0958, 0.9468, 0.25], ["Tl", "4d", 0.3522, 0.3701, 0.25]], "relaxed_in": "r²SCAN", "before_relaxation": {"source": "a measured one from the Crystallography Open Database", "space_group": "Pbcm", "cell": {"a": 10.77, "b": 9.932, "c": 6.554}, "sites": [["Th", "4c", 0.11, 0.25, 0], ["Th", "4d", 0.188, 0.629, 0.25], ["Th", "4d", 0.387, 0.037, 0.25], ["Tl", "4c", 0.574, 0.25, 0], ["Tl", "4d", 0.091, 0.957, 0.25], ["Tl", "4d", 0.353, 0.369, 0.25]]}}, "notes_on_the_results": {"notes": ["Learned potentials relaxed some other structures of this formula and put them higher, and DFT didn't calculate them, so one may still be lower. The nearest are in space groups P4/mmm, Pnma and Cmcm, and are estimated to lie about 30, 50 and 50 meV per atom higher.", "The relaxed crystal is itself among the listed phases, one from the Materials Project, and the Materials Project or the COD lists a sample in its space group.", "No lower state came from starting with parallel or opposed spins. The first, coarse run had moments, which died in the relaxation."]}, "run_times": {"relaxation_and_ground_state": ["Our DFT code, r²SCAN single point, 2 runs (24 atoms): 35 s (48 k-points, light settings) and 84 s (16 k-points, spin-polarised) on 4 vCPUs (Intel Xeon).", "Our DFT code, r²SCAN single point, 10 runs: from 13 s (24 atoms, 54 k-points, light settings) to 4.9 min (48 atoms, 24 k-points, spin-polarised, light settings) on 16 vCPUs (Intel Xeon), summing to 13 min.", "Our DFT code, r²SCAN relaxation, 2 runs (24 atoms, 60 k-points, spin-polarised, 5 steps): 1.9 to 2.3 min each on 16 vCPUs (Intel Xeon).", "Our DFT code, r²SCAN single point with band energies (24 atoms, 60 k-points, bands at 87 k-points): 93 s on 16 vCPUs (Intel Xeon).", "Our DFT code, r²SCAN single point with density of states (24 atoms, 45 k-points, 360-point k-mesh for the density of states): 1.7 min on 16 vCPUs (Intel Xeon).", "Our DFT code, r²SCAN+SOC single point with density of states (24 atoms, 45 k-points, 360-point k-mesh for the density of states): 5.5 min on 16 vCPUs (Intel Xeon).", "Together these used 7.1 vCPU-hours."]}}